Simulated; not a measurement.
{"material": "amorphous SiO₂/largely crystalline HfO₂ with an oxide layer of 75% Zr and 25% B", "family": "dipole layers between amorphous silica and largely crystalline hafnia", "design": {"dopant": "B", "codopant": "Zr", "share": 75}, "added_cations_1e14_per_cm2": {"B": 1.81, "Zr": 5.44}, "method": "Learned potentials made this structure. NEP89 quenched the two films, and PET-MAD relaxed them, and then, with every mass set to 25 u, melted the middle of the stack at 5000 K, held it at 3200 K for 4.5 ps, cooled it to 1400 K in 9 ps and then to 100 K, and relaxed it. r²SCAN at 500 eV (PAW, Γ point, dipole correction) then relaxed it for up to 12 steps, towards 0.12 eV/Å. Atoms tagged 0 stayed where the potentials put them, and those tagged 2 moved as one body. The undoped stacks' and crystalline oxides' values were calculated beforehand in the DFT code, with the same PAW files. A threshold shift is the vacuum step of a blank, which is the same stack with a layer of HfO₂, less this stack's.", "check_against_measurements": "This method missed its check: for six elements, differences between mean shifts were 0.32 V off, where 0.25 was allowed and predicting no change gives 0.44. That supports a large change's direction, and not its size. The other quantities are unchecked. No measured shift was compared for B. No measured shift was compared for Zr.", "limits": "There is no silicon channel, gate metal or fixed charge, and the layer was put at the interface by hand. The potentials have no explicit long-range electrostatics. PET-MAD's energies favour large dipoles more than r²SCAN's do, so it probably exaggerates differences between layers. The slab's free faces can set its gap. The melt's height is fixed by an assumed volume for each oxide, which the added thickness mostly repeats.", "note": "This is one small glass. Its step scatters from glass to glass by 0.6 to 1.2 V, depending on the layer, so only the mean of many is a prediction. A state's shares are as the DFT code divides it among the atoms, and another division would give other shares.", "zero_of_the_shifts": "The blank only adds HfO₂ to HfO₂, which should shift nothing, yet its vacuum step lies 0.26 ± 0.05 V from that of the stack with no layer, for an unknown cause. So the zero of these shifts is unsure by about that much, and those from the blank were mostly more negative than the measured ones. This layer's mean shift is negative from the blank and positive from the stack with no layer, so the calculation doesn't show which way it moves a threshold.", "threshold_shift_of_all_cells_V": {"mean": -0.106, "standard_error": 0.074, "cells": 128, "mean_from_the_stack_with_no_layer": 0.158}, "r2SCAN": {"vacuum_step_hafnia_less_silica_eV": -1.867, "slab_gap_eV": 4.177, "highest_filled_state_shares": {"Si": 0.0, "O": 0.95, "Hf": 0.03, "B": 0.0, "Zr": 0.01}, "lowest_empty_state_shares": {"Si": 0.0, "O": 0.4, "Hf": 0.25, "B": 0.0, "Zr": 0.34}, "threshold_shift_V": 0.471, "largest_force_left_eV_per_angstrom": 0.04, "dopants": {"B": {"effective_coordination_number": 2.43, "oxygen_bond_angstrom": 1.315, "share_of_its_oxygens_on_Si": 0.0, "share_of_its_oxygens_on_Hf": 0.8}, "Zr": {"effective_coordination_number": 5.71, "oxygen_bond_angstrom": 2.097, "share_of_its_oxygens_on_Si": 0.04, "share_of_its_oxygens_on_Hf": 0.86}}, "Si_O_Si_bridges": 47, "oxygens_on_one_Si": 2, "O_O_bonds": 0}, "structure_from_the_learned_potentials": {"cell_angstrom": [10.5, 10.5, 29.0], "elements": "Si O O Si O O O O O O O O O O Si O O O O Si O Si O Si O O O Si O O Si O Si Si O O O O O Si O O Si Si Si Si Si O O O O O O Si Si O O O Si Si Si Si O O O O O O Si Si O O O O Hf O O Hf Hf O O Hf O O O O O Hf Hf O O Hf Hf O O Hf O O O O O Hf O O O Hf Hf Hf O O Hf O O O Hf O O O O O O O O Hf O Hf Hf Hf Hf O O O O O O O O Hf Hf Hf Hf O O O O O O O O O B O B Zr Zr Zr Zr O Zr O O O O O O Zr O", "tags": "10011111001101001000000010101101100110010001010000011001001111001111100122122122222111111222112121112121222112121222112211221121211122121222111111111111111111111111111", "positions_angstrom": [[5.396, 5.097, 9.891], [6.033, 1.217, 6.28], [3.886, 8.082, 8.596], [2.966, 3.265, 11.012], [0.622, 8.985, 11.763], [0.482, 6.386, 11.84], [10.308, 0.267, 9.843], [6.823, 4.457, 10.376], [4.447, 2.524, 8.006], [1.002, 2.716, 5.243], [3.35, 2.558, 12.425], [7.669, 2.124, 11.228], [8.086, 0.843, 7.965], [1.462, 7.77, 9.702], [3.244, 1.565, 8.536], [6.092, 9.52, 7.812], [9.259, 0.316, 12.258], [9.304, 9.105, 8.014], [6.905, 5.936, 6.008], [1.547, 9.244, 5.846], [5.449, 5.414, 8.258], [9.769, 4.477, 8.475], [0.288, 3.91, 7.375], [2.596, 6.413, 5.97], [6.515, 0.035, 12.338], [10.462, 9.365, 5.567], [7.881, 10.113, 10.185], [6.982, 0.121, 6.982], [1.576, 4.047, 11.291], [4.145, 4.149, 10.35], [2.14, 1.703, 5.858], [1.573, 4.985, 14.664], [4.384, 6.922, 12.172], [4.805, 9.402, 8.783], [7.857, 9.764, 5.914], [8.904, 3.322, 9.211], [2.877, 7.46, 11.853], [8.753, 5.523, 7.785], [1.642, 5.239, 5.372], [2.738, 1.094, 12.831], [5.622, 3.816, 6.107], [9.032, 7.354, 5.951], [8.516, 5.862, 6.221], [7.819, 0.531, 11.536], [4.952, 2.414, 6.456], [0.144, 10.495, 11.458], [9.152, 8.893, 6.379], [4.192, 6.049, 5.95], [2.104, 0.169, 5.306], [2.278, 7.878, 5.264], [9.487, 4.816, 5.36], [2.75, 2.026, 9.976], [1.335, 0.928, 12.018], [5.515, 5.344, 6.623], [2.284, 7.912, 8.347], [5.163, 9.544, 10.336], [2.138, 6.531, 7.524], [2.01, 1.713, 7.494], [8.953, 10.362, 8.989], [1.374, 7.643, 11.31], [0.241, 4.951, 11.135], [8.146, 3.545, 10.638], [3.814, 0.082, 8.374], [1.738, 9.137, 7.45], [0.115, 5.282, 9.564], [10.495, 6.718, 16.325], [5.132, 6.42, 10.801], [3.844, 10.48, 12.433], [5.177, 9.708, 11.94], [0.465, 4.179, 5.785], [3.65, 2.209, 5.508], [5.212, 8.249, 12.641], [7.307, 10.132, 23.691], [2.059, 3.121, 23.708], [7.578, 8.417, 19.634], [2.06, 10.126, 23.696], [4.503, 6.618, 23.757], [2.405, 8.35, 19.65], [5.932, 3.122, 22.217], [9.747, 3.125, 23.754], [7.307, 3.129, 23.684], [0.687, 10.127, 22.224], [9.748, 6.628, 23.748], [0.614, 4.868, 18.102], [9.155, 0.627, 15.297], [0.655, 10.34, 16.397], [6.287, 3.202, 16.168], [4.65, 3.312, 17.632], [7.454, 4.894, 19.649], [2.059, 6.628, 23.707], [4.503, 3.116, 23.752], [0.689, 3.128, 22.233], [2.267, 4.932, 19.512], [8.723, 10.184, 19.944], [10.072, 4.876, 21.939], [7.777, 1.687, 16.327], [2.095, 8.374, 21.745], [0.966, 10.027, 20.108], [6.178, 10.171, 20.036], [3.46, 5.141, 17.723], [7.344, 8.376, 21.74], [1.163, 8.248, 15.94], [10.07, 8.378, 21.933], [0.966, 6.65, 20.035], [2.098, 4.879, 21.752], [8.602, 8.377, 23.322], [3.351, 1.369, 23.33], [7.526, 1.42, 19.644], [3.498, 10.177, 19.795], [7.345, 4.884, 21.735], [2.524, 1.499, 19.704], [4.502, 10.119, 23.755], [8.708, 6.663, 19.999], [9.748, 10.127, 23.747], [8.598, 1.376, 23.318], [7.342, 1.377, 21.733], [2.43, 0.995, 14.409], [9.026, 8.501, 18.11], [10.071, 1.38, 21.934], [4.816, 1.37, 21.933], [1.142, 1.347, 18.259], [6.162, 6.653, 20.015], [4.821, 4.873, 21.942], [3.351, 8.368, 23.33], [8.729, 3.241, 19.539], [4.926, 6.665, 18.258], [8.599, 4.876, 23.322], [10.233, 10.1, 18.525], [5.933, 10.122, 22.222], [1.02, 3.141, 20.064], [6.288, 3.049, 20.127], [3.526, 3.257, 19.482], [2.095, 1.381, 21.745], [4.819, 8.37, 21.939], [6.42, 1.177, 17.882], [7.309, 6.628, 23.701], [0.738, 2.92, 16.282], [0.69, 6.627, 22.23], [5.938, 6.623, 22.227], [3.354, 4.87, 23.335], [2.228, 1.673, 16.232], [8.358, 5.613, 17.798], [5.398, 6.075, 16.154], [6.23, 8.391, 18.096], [10.428, 9.125, 14.603], [5.998, 4.778, 18.245], [8.845, 3.394, 16.632], [3.717, 8.355, 18.061], [9.324, 4.239, 11.584], [6.481, 0.648, 15.01], [10.167, 10.249, 15.32], [8.602, 5.223, 14.831], [5.474, 0.058, 15.464], [3.471, 5.518, 15.146], [10.291, 2.956, 18.251], [4.932, 10.033, 18.299], [7.203, 5.018, 16.216], [3.518, 3.251, 15.981], [10.04, 6.714, 18.459], [1.056, 8.375, 18.065], [4.296, 5.808, 13.346], [4.523, 10.024, 16.088], [2.785, 7.354, 15.407], [3.486, 6.569, 19.821], [9.003, 1.203, 17.985], [10.394, 4.792, 15.622], [3.684, 1.367, 17.811]]}, "structure_after_r2SCAN": {"cell_angstrom": [10.5, 10.5, 29.0], "elements": "Si O O Si O O O O O O O O O O Si O O O O Si O Si O Si O O O Si O O Si O Si Si O O O O O Si O O Si Si Si Si Si O O O O O O Si Si O O O Si Si Si Si O O O O O O Si Si O O O O Hf O O Hf Hf O O Hf O O O O O Hf Hf O O Hf Hf O O Hf O O O O O Hf O O O Hf Hf Hf O O Hf O O O Hf O O O O O O O O Hf O Hf Hf Hf Hf O O O O O O O O Hf Hf Hf Hf O O O O O O O O O B O B Zr Zr Zr Zr O Zr O O O O O O Zr O", "tags": "10011111001101001000000010101101100110010001010000011001001111001111100122122122222111111222112121112121222112121222112211221121211122121222111111111111111111111111111", "positions_angstrom": [[5.395, 5.119, 9.878], [6.033, 1.217, 6.28], [3.886, 8.082, 8.596], [2.955, 3.304, 10.976], [0.666, 9.007, 11.762], [0.497, 6.406, 11.828], [10.326, 0.28, 9.861], [6.8, 4.447, 10.378], [4.447, 2.524, 8.006], [1.002, 2.716, 5.243], [3.403, 2.612, 12.37], [7.691, 2.142, 11.239], [8.086, 0.843, 7.965], [1.464, 7.771, 9.7], [3.244, 1.565, 8.536], [6.092, 9.52, 7.812], [9.283, 0.332, 12.264], [9.304, 9.105, 8.014], [6.905, 5.936, 6.008], [1.547, 9.244, 5.846], [5.449, 5.414, 8.258], [9.769, 4.477, 8.475], [0.288, 3.91, 7.375], [2.596, 6.413, 5.97], [6.536, 0.074, 12.348], [10.462, 9.365, 5.567], [7.902, 10.13, 10.194], [6.982, 0.121, 6.982], [1.552, 4.046, 11.302], [4.102, 4.222, 10.316], [2.14, 1.703, 5.858], [1.79, 5.414, 14.626], [4.44, 6.984, 12.124], [4.805, 9.402, 8.783], [7.857, 9.764, 5.914], [8.904, 3.327, 9.216], [2.907, 7.467, 11.84], [8.753, 5.523, 7.785], [1.642, 5.239, 5.372], [2.791, 1.176, 12.838], [5.622, 3.816, 6.107], [9.032, 7.354, 5.951], [8.516, 5.862, 6.221], [7.848, 0.553, 11.54], [4.952, 2.414, 6.456], [0.177, 10.519, 11.48], [9.152, 8.893, 6.379], [4.192, 6.049, 5.95], [2.104, 0.169, 5.306], [2.278, 7.878, 5.264], [9.487, 4.816, 5.36], [2.74, 2.046, 9.966], [1.36, 0.952, 12.085], [5.515, 5.344, 6.623], [2.284, 7.912, 8.347], [5.163, 9.597, 10.333], [2.138, 6.531, 7.524], [2.01, 1.713, 7.494], [8.97, 10.37, 8.991], [1.399, 7.656, 11.304], [0.234, 4.974, 11.127], [8.141, 3.565, 10.636], [3.814, 0.082, 8.374], [1.738, 9.137, 7.45], [0.119, 5.287, 9.557], [10.756, 7.183, 16.274], [5.171, 6.465, 10.762], [3.868, 10.528, 12.46], [5.194, 9.767, 11.931], [0.465, 4.179, 5.785], [3.65, 2.209, 5.508], [5.248, 8.307, 12.609], [7.653, 10.606, 23.628], [2.405, 3.595, 23.646], [7.896, 8.88, 19.574], [2.405, 10.6, 23.634], [4.848, 7.092, 23.695], [2.734, 8.831, 19.58], [6.277, 3.595, 22.154], [10.092, 3.599, 23.692], [7.652, 3.602, 23.622], [1.032, 10.6, 22.162], [10.094, 7.102, 23.686], [0.912, 5.339, 18.048], [9.441, 1.089, 15.232], [0.885, 10.78, 16.387], [6.554, 3.661, 16.181], [4.92, 3.801, 17.56], [7.76, 5.367, 19.581], [2.405, 7.102, 23.644], [4.848, 3.59, 23.69], [1.034, 3.601, 22.171], [2.573, 5.411, 19.448], [9.057, 10.661, 19.892], [10.418, 5.35, 21.876], [8.099, 2.167, 16.267], [2.441, 8.848, 21.682], [1.31, 10.508, 20.04], [6.507, 10.633, 19.976], [3.722, 5.607, 17.645], [7.689, 8.849, 21.677], [1.439, 8.691, 15.882], [10.416, 8.851, 21.87], [1.291, 7.12, 19.98], [2.444, 5.352, 21.689], [8.947, 8.85, 23.259], [3.697, 1.842, 23.267], [7.864, 1.886, 19.579], [3.84, 10.654, 19.726], [7.691, 5.358, 21.673], [2.864, 1.962, 19.644], [4.848, 10.592, 23.692], [9.034, 7.127, 19.952], [10.094, 10.6, 23.685], [8.944, 1.85, 23.256], [7.688, 1.851, 21.67], [2.599, 1.232, 14.442], [9.341, 8.968, 18.073], [10.416, 1.853, 21.872], [5.161, 1.843, 21.871], [1.492, 1.815, 18.193], [6.488, 7.138, 19.958], [5.166, 5.346, 21.879], [3.697, 8.842, 23.268], [9.043, 3.724, 19.469], [5.235, 7.149, 18.184], [8.944, 5.35, 23.259], [10.551, 10.563, 18.47], [6.279, 10.596, 22.16], [1.34, 3.605, 20.002], [6.612, 3.497, 20.055], [3.837, 3.734, 19.419], [2.441, 1.855, 21.682], [5.165, 8.844, 21.877], [6.808, 1.55, 17.805], [7.654, 7.101, 23.638], [1.006, 3.363, 16.231], [1.035, 7.101, 22.167], [6.283, 7.096, 22.165], [3.7, 5.343, 23.272], [2.489, 2.113, 16.191], [8.632, 6.098, 17.742], [5.656, 6.514, 16.116], [6.551, 8.841, 18.036], [10.735, 9.599, 14.538], [6.263, 5.257, 18.223], [9.122, 3.878, 16.585], [4.032, 8.844, 17.988], [9.308, 4.28, 11.578], [6.777, 1.277, 14.857], [10.446, 10.702, 15.274], [8.84, 5.683, 14.774], [5.85, 0.586, 15.342], [3.668, 5.896, 15.153], [10.617, 3.417, 18.204], [5.276, 10.502, 18.222], [7.456, 5.488, 16.167], [3.756, 3.7, 15.916], [10.348, 7.18, 18.409], [1.375, 8.825, 18.007], [4.445, 5.914, 13.333], [4.987, 10.458, 16.007], [3.046, 7.777, 15.361], [3.806, 7.041, 19.741], [9.352, 1.687, 17.93], [10.618, 5.249, 15.579], [4.026, 1.832, 17.729]]}, "run_times": ["melt and quench of 2 cells with the learned potential PET-MAD, 64 runs (167 atoms): 2,121 to 6,222 s each on 4 vCPUs (AMD EPYC, Intel Xeon).", "r²SCAN relaxation, 128 runs (167 atoms): 126 to 1,137 s each on 16 vCPUs (AMD EPYC, Intel Xeon).", "HSE06 single point, 4 runs (167 atoms): 639 to 1,405 s each on 16 vCPUs (AMD EPYC, Intel Xeon)."]}